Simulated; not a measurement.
{"formula": "NiPd2Se6", "space_group": "C2/m", "property": "electric field gradients and quadrupole couplings", "method": {"name": "r²SCAN+rVV10", "program": "our DFT code", "known_error": "In our tests on 74 crystals, 83 quadrupole couplings of various elements lay typically 10% from the measured ones, and within 25% four times in five, though small ones can be far off."}, "notes": ["The gradients are for atoms at rest. Vzz is the tensor's principal value of largest size. A coupling is the size of eQVzz/h, for the isotope's tabulated quadrupole moment Q (Stone, IAEA, INDC(NDS)-0833, 2021). A site's number counts its element's sites in the structure's order.", "The gradient at Ni is less sure than the known error says. In our repeats of gradients over 0.3 × 10²¹ V/m² that passed our other checks, our DFT code's and VASP's sizes differed by over a quarter at 17 of 48 sites of Ni and 12 of 44 of Ir, against 4% of all others."], "caution": "Some of these results are doubtful; see the notes after them.", "structure": {"cell": {"a": 11.263, "b": 3.611, "c": 11.816, "beta": 128.24}, "sites": [["Ni", "2a", 0, 0, 0], ["Pd", "4i", 0.3345, 0, 0.6704], ["Se", "4i", 0.0886, 0, 0.4192], ["Se", "4i", 0.2364, 0, 0.2355], ["Se", "4i", 0.4255, 0, 0.077]], "relaxed_in": "r²SCAN+rVV10", "starting_structure": "a calculated one from the Alexandria database"}, "values": {"sites": {"Ni": {"Vzz_1e21_V_per_m2": -1.02, "asymmetry": 0.5, "Vzz_axis": "at 44° to its shortest bond (to Se)", "isotope": "61Ni", "quadrupole_coupling_size_MHz": 3.99, "highest_NQR_line_MHz": 2.08}, "Pd": {"Vzz_1e21_V_per_m2": null}, "Se1": {"Vzz_1e21_V_per_m2": 1.14, "asymmetry": 0.19}, "Se2": {"Vzz_1e21_V_per_m2": 1.72, "asymmetry": 0.83}, "Se3": {"Vzz_1e21_V_per_m2": -2.01, "asymmetry": 0.61}}}, "ground_state": {"method": "r²SCAN+rVV10", "program": "our DFT code", "energy_above_hull_meV_per_atom": 41, "magnetic_order": "none"}, "notes_on_the_results": {"notes": ["In 10²¹ V/m², Vzz comes out as +2.53 (asymmetry 0.19) at Pd. That isn't given as a value, since it's what is left of large parts that cancel, on which our codes have disagreed.", "By Löwdin's projections, Ni's d orbitals hold 8.64 electrons, and dxy + dx²−y² − (dxz + dyz)/2 − dz² is −0.01, with z along the axis of Vzz. These counts move charge from anions to cations, so they compare only between sites with like neighbours, and to about 0.03 electron. A positive imbalance makes Vzz more positive, but uneven p orbitals, which aren't counted, often outweigh it.", "At Se1, Se2 and Se3, a coarser mesh of k-points may change the gradient by up to a quarter, or by 0.04 × 10²¹ V/m² where it is small.", "Where the asymmetry is near 1, Vzz's sign and axis say little."]}, "run_times": {"this_property": ["Our DFT code, r²SCAN+rVV10 single point with electric field gradients, 2 runs (9 atoms): 25 s (972 k-points) and 43 s (2,304 k-points) on 16 vCPUs (AMD EPYC).", "Our DFT code, r²SCAN+rVV10 single point (9 atoms, 540 k-points): 21 s on 16 vCPUs (AMD EPYC).", "Together these used 24 vCPU-minutes."]}}